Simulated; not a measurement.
{"case": "Ir in place of Ni at the interface of NiSi₀.₅Ge₀.₅(010) on Si₀.₅Ge₀.₅(001)", "method": "The results below are calculated by density functional theory, and not measured. Each follows the name of its functional. The learned potential PET-MAD relaxed 222 starting structures. From its lowest, r²SCAN in our DFT code (PAW, 500 eV, Gaussian smearing of 0.1 eV) relaxed 10 to 0.02 eV/Å on a shifted 3×3 k-mesh, and gave the listed sites' values on 5×5. The slab has a dipole correction. Its two ends are held, at the distance that PET-MAD's relaxation or else the clean cell gave, unless r²SCAN's stress across it was over 0.3 GPa and so reset that. HSE06, also in our DFT code, ran on the whole cell at r²SCAN's structures. Its value is its difference from r²SCAN on 3×3, added to r²SCAN's. Taking that on 2×2 instead moves the energies and shifts that are given by up to 0.02 eV. For 2 of HSE06's sites our DFT code warned that a state with a gap or unpaired electrons might lie lower, which wasn't pursued. Band edges are the bulk crystal's in the same functional, placed in the cell by the potential at its atoms. For the lower density, only each region's lowest site, and any undistorted rival of a distorted one, were relaxed again by r²SCAN in a wider cell, with spin where they had it and values on 3×3. The meshes leave a change of under about 0.03 eV between the densities unresolved. A site has spin only where a moment is given. Nothing has spin–orbit coupling.", "check_against_measurements": "This method failed its check against measurements: r²SCAN missed 14 segregation and partition energies at silicides and germanides by 0.46 eV (root mean square), against 0.28 eV for guessing zero, though nearly all of those rest on one study each and about half weren't at equilibrium. Its shifts at the lowest site missed 22 measured changes in the effective barrier, mostly at unknown densities of dopant, by 0.26 eV, against 0.29 eV for guessing no change, and had the right sign for only 11 of the 15 that were 0.1 eV or more. No measurement tested the segregation energy from the semiconductor's interior, which site is lowest, the barriers themselves, or any value in HSE06 or at the lower density.", "numerical_checks": "In 24 cases at contacts, r²SCAN single points in VASP came within 0.08 eV of our DFT code's for one segregation energy each and any shift, and a finer k-mesh moved those by up to 0.04 eV. A longer search found no lower site for that energy but for a form of Se in Si that only a dense sheet can take. A slab thinner by a fifth moved four dopants' energies at one contact by up to 0.07 eV from the semiconductor's interior and 0.13 eV from the metal's.", "limits": "This is one ordered interface at 0 K, with one dopant atom in each cell. It has no steps, dislocations, vacancies, clusters or second phases, which can dominate a real sample, and nothing tests whether so much of the dopant would dissolve.", "interface": "Calculated figures here are r²SCAN's, unless another method is named. NiSi₀.₅Ge₀.₅ (MnP type, with a = 5.21, b = 3.38 and c = 5.72 Å before straining) is laid with its (010) face on Si₀.₅Ge₀.₅(001), and its [1 0 0] direction along the semiconductor's [1 0 0]. The semiconductor has r²SCAN's own lattice, and the contact is strained to fit it, by +6.4% along that direction and −3.0% across it. This orientation was picked because it fits a small cell, and needn't be the one in which a real film grows. The SiGe is an ordered stand-in for the random alloy, in which every atom has two Si and two Ge neighbours. The contact's Si and Ge are ordered too. The Si₀.₅Ge₀.₅ ends in a plane of 2 Ge and 2 Si. The next plane has 2 Si, and the one over it 4 Ni, 2 Si and 2 Ge. At the interface, 2 Si lie off the contact's own sites, and are counted with it. The bonds from the semiconductor to the contact, up to 1.2 times the sum of the covalent radii, are 4 Si–Ni of 2.39 to 2.43 Å, 2 Ge–Si of 2.46 Å, 2 Ge–Ni of 2.46 Å and 2 Si–Si of 2.36 to 2.37 Å. The slab has 29 Å of the semiconductor under 16 Å of the contact. The contact's far face is held on the strained crystal's sites, and is bare. Hydrogen closes every bond of the semiconductor's far face. The learned potential PET-MAD searched over where each crystal ends and how the two lie, with single atoms of Ni and Si added or removed, and r²SCAN relaxed 10 of its lowest structures. The lowest of those was taken. Short anneals with that potential then found no lower arrangement of the same atoms. The search may have missed a lower structure, and kept only abrupt ones, so any mixing or further reaction of the two crystals is left out. The structure wasn't compared with a measured one.", "definitions": "The segregation energy is that of the cell with Ir on the lowest site found at the interface, less that with it on the lowest found in one side's interior, both in place of Ni. It is negative where the dopant prefers the interface, which reaches from about 3.8 Å under the boundary to 4.1 Å over it. The boundary is the height at which Si₀.₅Ge₀.₅, below, meets NiSi₀.₅Ge₀.₅. The energies in sites count from that lowest site at the interface. Every cell is neutral and has one dopant, so in an interior too the dopants form a sheet. Its carriers can pass to the other side, 1 to 2 nm away, so that reference isn't a bulk crystal's at a set Fermi level. The shift is the doped cell's barrier for electrons less the clean cell's, from the electrostatic potential at the deep atoms of each side, so that it includes any band bending in the first 1 to 2 nm. The barrier for holes changes by as much the other way. A barrier lies between the Fermi level and a band edge of bulk Si₀.₅Ge₀.₅, and is negative where the Fermi level is in that band. Ir was also tried in place of Ge or Si or as an interstitial, with DFT only where the potential put that near the lowest. Sites that replace different atoms are compared at the chemical potentials that the crystals Si, Ge and Ni₂SiGe set.", "warnings": ["Some of these results are doubtful; see the notes after them."], "dopant_density_in_1e14_per_cm2": 1.62, "segregation_energy_eV": {"from the interior of NiSi₀.₅Ge₀.₅": {"r2SCAN": -0.32, "HSE06": -0.34}}, "electron_barrier_shift_eV": {"r2SCAN": 0.02, "HSE06": 0.05}, "lowest_site_at_the_interface": {"relaxed_in": "r2SCAN", "place": "the second atomic layer of NiSi₀.₅Ge₀.₅", "sort": "in place of Ni", "height_over_the_boundary_A": 1.4, "neighbours": "3 Si at 2.31 to 2.51 Å, 3 Ge at 2.40 to 2.61 Å and 3 Ni at 2.79 to 2.98 Å", "replaces_atom": 96}, "barriers_eV": {"r2SCAN": {"clean": {"for electrons": 0.54, "for holes": 0.06}, "doped": {"for electrons": 0.56, "for holes": 0.04}}, "HSE06": {"clean": {"for electrons": 0.73, "for holes": 0.19}, "doped": {"for electrons": 0.78, "for holes": 0.14}}}, "at_a_lower_density_in_r2SCAN": {"dopant_density_in_1e14_per_cm2": 0.81, "segregation_energy_eV": {"from the interior of NiSi₀.₅Ge₀.₅": -0.33}, "electron_barrier_shift_eV": 0.01, "neighbours_at_the_interface": "3 Si at 2.32 to 2.50 Å, 3 Ge at 2.39 to 2.61 Å and 3 Ni at 2.78 to 2.99 Å"}, "over_all_sorts_of_site_in_r2SCAN": {"lowest_sort": {"at the interface": "in place of Ni", "inside Si₀.₅Ge₀.₅": "in place of Si", "inside NiSi₀.₅Ge₀.₅": "in place of Ni"}, "segregation_energy_eV": {"from the interior of Si₀.₅Ge₀.₅": -2.01, "from the interior of NiSi₀.₅Ge₀.₅": -0.32}, "electron_barrier_shift_eV": 0.02}, "sites": [{"relaxed_in": "r2SCAN", "place": "the interior of Si₀.₅Ge₀.₅", "sort": "in place of Si", "height_over_the_boundary_A": -15.7, "neighbours": "2 Si at 2.30 Å and 2 Ge at 2.38 Å", "replaces_atom": 44, "counts_as_the_interface": false, "energy_eV": {"r2SCAN": 2.01}, "raises_the_upper_ends_levels_against_the_lowers_by_eV": {"r2SCAN": 0.27}}, {"relaxed_in": "r2SCAN", "place": "the interior of Si₀.₅Ge₀.₅", "sort": "in place of Ge", "height_over_the_boundary_A": -15.6, "neighbours": "2 Si at 2.30 Å and 2 Ge at 2.39 Å", "replaces_atom": 46, "counts_as_the_interface": false, "energy_eV": {"r2SCAN": 2.04}, "raises_the_upper_ends_levels_against_the_lowers_by_eV": {"r2SCAN": 0.24}}, {"relaxed_in": "r2SCAN", "place": "the second atomic layer of NiSi₀.₅Ge₀.₅", "sort": "in place of Ni", "height_over_the_boundary_A": 1.4, "neighbours": "3 Si at 2.31 to 2.51 Å, 3 Ge at 2.40 to 2.61 Å and 3 Ni at 2.79 to 2.98 Å", "replaces_atom": 96, "counts_as_the_interface": true, "energy_eV": {"r2SCAN": 0.0, "HSE06": 0.0}, "electron_barrier_shift_eV": {"r2SCAN": 0.02, "HSE06": 0.05}}, {"relaxed_in": "r2SCAN", "place": "the second atomic layer of NiSi₀.₅Ge₀.₅", "sort": "in place of Ni", "height_over_the_boundary_A": 1.7, "neighbours": "4 Si at 2.35 to 2.46 Å, 2 Ge at 2.43 to 2.48 Å and 3 Ni at 2.67 to 2.98 Å", "replaces_atom": 99, "counts_as_the_interface": true, "energy_eV": {"r2SCAN": 0.67}, "electron_barrier_shift_eV": {"r2SCAN": 0.03}}, {"relaxed_in": "r2SCAN", "place": "the third atomic layer of NiSi₀.₅Ge₀.₅", "sort": "in place of Ni", "height_over_the_boundary_A": 3.3, "neighbours": "3 Si at 2.32 to 2.41 Å, 3 Ge at 2.40 to 2.54 Å and 4 Ni at 2.78 to 2.94 Å", "replaces_atom": 98, "counts_as_the_interface": true, "energy_eV": {"r2SCAN": 0.24}, "electron_barrier_shift_eV": {"r2SCAN": 0.0}}, {"relaxed_in": "r2SCAN", "place": "the third atomic layer of NiSi₀.₅Ge₀.₅", "sort": "in place of Ni", "height_over_the_boundary_A": 3.3, "neighbours": "3 Si at 2.38 to 2.48 Å, 3 Ge at 2.45 to 2.57 Å and 4 Ni at 2.64 to 2.88 Å", "replaces_atom": 97, "counts_as_the_interface": true, "energy_eV": {"r2SCAN": 0.58}, "electron_barrier_shift_eV": {"r2SCAN": 0.0}}, {"relaxed_in": "r2SCAN", "place": "the interior of NiSi₀.₅Ge₀.₅", "sort": "in place of Ni", "height_over_the_boundary_A": 9.9, "neighbours": "3 Si at 2.36 to 2.40 Å, 3 Ge at 2.41 to 2.55 Å and 4 Ni at 2.79 to 2.93 Å", "replaces_atom": 133, "counts_as_the_interface": false, "energy_eV": {"r2SCAN": 0.32, "HSE06": 0.34}}, {"relaxed_in": "r2SCAN", "place": "the interior of NiSi₀.₅Ge₀.₅", "sort": "in place of Ni", "height_over_the_boundary_A": 9.9, "neighbours": "3 Si at 2.35 to 2.49 Å, 3 Ge at 2.43 to 2.54 Å and 4 Ni at 2.65 to 2.91 Å", "replaces_atom": 132, "counts_as_the_interface": false, "energy_eV": {"r2SCAN": 0.46}}], "change_in_an_electrons_potential_energy": {"about": "In r²SCAN, with the dopant on that lowest site: the median over the other atoms in slices of 4 Å, against the deep atoms of Si₀.₅Ge₀.₅.", "height_over_the_boundary_A": [-29, -25, -22, -19, -14, -10, -6, -2, 2, 6, 10, 14, 16], "eV": [0.0, 0.0, 0.0, 0.0, 0.0, 0.0, 0.0, 0.01, -0.01, -0.01, -0.02, -0.02, -0.02]}, "structures": {"about": "Cartesian positions in Å, both relaxed in r²SCAN. The doped one has the lowest site at the interface, and began from PET-MAD's relaxed structure. Atoms count from 1.", "cell": [[5.5488, 5.5488, 0.0], [-5.5488, 5.5488, 0.0], [0.0, 0.0, 60.2938]], "boundary_z": 37.36, "held_atoms": [1, 2, 3, 5, 17, 18, 19, 21, 33, 34, 35, 36, 37, 38, 39, 40, 147, 148, 149, 150, 151, 152, 153, 154, 171, 172, 173, 174, 175, 176, 177, 178], "clean": ["Si -1.590 3.885 7.855", "Ge 1.138 6.714 7.809", "Si -0.009 8.303 9.163", "Si -1.347 6.919 10.535", "Ge -2.717 5.565 9.111", "Ge -4.166 4.169 10.511", "Si -0.037 11.057 11.913", "Si -1.368 9.674 13.301", "Ge -2.756 8.297 11.906", "Ge 1.344 1.359 13.294", "Si -0.036 2.744 14.689", "Si 4.181 6.907 16.076", "Ge 2.797 5.523 14.682", "Ge 1.349 4.136 16.073", "Si -0.036 5.521 17.464", "Ge -2.752 2.748 17.463", "Si -1.590 9.435 7.854", "Ge 1.139 1.164 7.810", "Si -0.009 2.753 9.164", "Si -1.348 1.370 10.536", "Ge 2.831 5.565 9.110", "Ge 1.383 4.169 10.510", "Si -0.037 5.508 11.912", "Si -1.368 4.126 13.301", "Ge 2.793 8.297 11.907", "Ge 1.344 6.908 13.294", "Si -0.036 8.292 14.689", "Si -1.368 6.907 16.076", "Ge -2.752 5.523 14.682", "Ge 1.349 9.684 16.073", "Si 5.512 5.521 17.464", "Ge -2.752 8.297 17.463", "H -2.657 2.882 7.624", "H -1.137 4.275 6.495", "H 0.102 5.608 7.579", "H 1.543 7.179 6.412", "H -2.655 8.431 7.624", "H -1.137 9.824 6.493", "H -5.445 5.607 7.578", "H 1.546 1.631 6.413", "Si -1.367 4.136 18.853", "Ge 1.347 6.911 18.852", "Si -0.037 8.299 20.242", "Si -1.368 6.912 21.629", "Ge -2.753 5.524 20.241", "Ge 1.348 9.687 21.631", "Si 5.511 5.527 23.019", "Si -1.368 9.689 24.408", "Ge -2.752 8.299 23.020", "Ge 1.347 1.365 24.409", "Si -0.036 2.755 25.797", "Si -1.370 1.367 27.179", "Ge 2.793 5.524 25.797", "Ge 1.348 4.139 27.194", "Si -0.043 5.535 28.571", "Ge -2.749 2.747 28.579", "Si -1.367 9.684 18.853", "Ge 1.347 1.362 18.852", "Si -0.037 2.750 20.242", "Si -1.368 1.363 21.629", "Ge 2.796 5.524 20.241", "Ge 1.348 4.138 21.631", "Si -0.038 5.527 23.019", "Si -1.368 4.140 24.408", "Ge -2.752 2.750 23.020", "Ge 1.347 6.914 24.409", "Si -0.036 8.304 25.797", "Si -1.370 6.916 27.179", "Ge -2.756 5.525 25.797", "Ge 1.348 9.688 27.194", "Si 5.505 5.535 28.571", "Ge -2.749 8.296 28.579", "Si -1.367 4.146 29.961", "Ge 1.342 6.914 29.967", "Si -0.027 8.324 31.353", "Si -1.376 6.922 32.689", "Ge -2.772 5.510 31.353", "Ge 1.355 9.680 32.797", "Si 5.473 5.579 34.106", "Si -1.346 9.719 35.506", "Ge -2.712 8.254 34.162", "Ge 1.330 1.344 35.553", "Ge 2.514 5.207 36.939", "Si -1.367 9.695 29.961", "Ge 1.342 1.365 29.967", "Si -0.027 2.775 31.354", "Si -1.376 1.373 32.690", "Ge 2.777 5.510 31.353", "Ge 1.355 4.131 32.797", "Si -0.076 5.579 34.106", "Si -1.345 4.170 35.506", "Ge -2.712 2.705 34.162", "Ge 1.329 6.893 35.553", "Si 0.126 8.510 36.950", "Ge -3.035 5.207 36.939", "Ni 1.538 3.788 38.689", "Ni -1.284 6.700 40.695", "Ni 1.530 6.017 40.665", "Ni -1.062 8.659 39.070", "Si -2.990 7.413 39.230", "Ge 3.211 4.427 40.534", "Si 0.555 8.156 40.624", "Ge -0.123 5.308 39.091", "Ni 1.555 3.832 42.319", "Ni -1.299 6.717 43.904", "Ni 1.560 6.010 43.958", "Ni -1.167 8.699 42.245", "Si -2.988 7.287 42.316", "Ge 3.292 4.428 43.939", "Si 0.515 8.112 43.940", "Ge -0.180 5.383 42.304", "Ni 1.538 9.337 38.689", "Ni 4.265 6.700 40.695", "Ni -4.019 6.016 40.665", "Ni -1.062 3.110 39.070", "Si 2.559 7.413 39.230", "Ge -2.337 4.427 40.534", "Si 0.555 2.607 40.624", "Ge -0.123 10.857 39.092", "Ni 1.555 9.380 42.319", "Ni 4.250 6.717 43.904", "Ni -3.989 6.010 43.958", "Ni -1.167 3.150 42.245", "Si 2.561 7.287 42.317", "Ge -2.257 4.428 43.939", "Si 0.515 2.564 43.940", "Ge 5.369 5.383 42.304", "Si 0.126 2.961 36.950", "Si -1.284 6.764 37.699", "Si 4.265 6.764 37.699", "Ni 1.523 3.834 45.580", "Ni -1.302 6.710 47.252", "Ni 1.559 6.010 47.202", "Ni -1.153 8.676 45.592", "Si -2.967 7.288 45.583", "Ge 3.282 4.439 47.228", "Si 0.526 8.109 47.226", "Ge -0.205 5.415 45.582", "Ni 1.542 3.829 48.861", "Ni -1.299 6.710 50.478", "Ni 1.558 6.006 50.496", "Ni -1.157 8.685 48.873", "Si -2.993 7.278 48.860", "Ge 3.280 4.440 50.534", "Si 0.532 8.105 50.523", "Ge -0.179 5.393 48.862", "Ni 1.543 3.827 52.151", "Ni -1.289 6.707 53.794", "Ni 1.575 6.005 53.794", "Ni -1.142 8.674 52.151", "Si -2.969 7.275 52.151", "Ge 3.293 4.431 53.794", "Si 0.537 8.106 53.794", "Ge -0.176 5.402 52.151", "Ni 1.523 9.382 45.580", "Ni 4.247 6.710 47.252", "Ni -3.990 6.010 47.202", "Ni -1.153 3.127 45.592", "Si 2.582 7.288 45.583", "Ge -2.267 4.439 47.228", "Si 0.526 2.560 47.226", "Ge 5.344 5.415 45.582", "Ni 1.542 9.377 48.861", "Ni 4.250 6.710 50.478", "Ni -3.991 6.006 50.496", "Ni -1.157 3.136 48.873", "Si 2.555 7.278 48.860", "Ge -2.269 4.440 50.534", "Si 0.532 2.556 50.523", "Ge 5.370 5.393 48.862", "Ni 1.543 9.376 52.151", "Ni 4.260 6.707 53.794", "Ni -3.974 6.005 53.794", "Ni -1.142 3.126 52.151", "Si 2.580 7.275 52.151", "Ge -2.255 4.431 53.794", "Si 0.537 2.557 53.794", "Ge 5.373 5.402 52.151"], "doped": ["Si -1.590 3.885 7.802", "Ge 1.138 6.714 7.756", "Si -0.009 8.303 9.110", "Si -1.346 6.918 10.482", "Ge -2.717 5.565 9.058", "Ge -4.165 4.168 10.457", "Si -0.035 11.055 11.860", "Si -1.366 9.672 13.248", "Ge -2.754 8.295 11.853", "Ge 1.346 1.357 13.241", "Si -0.033 2.741 14.636", "Si 4.184 6.903 16.023", "Ge 2.800 5.520 14.629", "Ge 1.353 4.132 16.020", "Si -0.032 5.517 17.411", "Ge -2.748 2.745 17.410", "Si -1.590 9.435 7.800", "Ge 1.139 1.164 7.757", "Si -0.009 2.753 9.110", "Si -1.346 1.368 10.482", "Ge 2.831 5.565 9.057", "Ge 1.384 4.168 10.457", "Si -0.035 5.507 11.860", "Si -1.366 4.123 13.248", "Ge 2.795 8.295 11.853", "Ge 1.347 6.905 13.241", "Si -0.033 8.289 14.636", "Si -1.365 6.903 16.023", "Ge -2.749 5.520 14.629", "Ge 1.353 9.681 16.020", "Si 5.517 5.517 17.411", "Ge -2.748 8.293 17.410", "H -2.657 2.882 7.571", "H -1.137 4.275 6.442", "H 0.102 5.608 7.526", "H 1.543 7.179 6.359", "H -2.655 8.431 7.570", "H -1.137 9.824 6.440", "H -5.445 5.607 7.525", "H 1.546 1.631 6.360", "Si -1.362 4.131 18.800", "Ge 1.352 6.906 18.799", "Si -0.031 8.293 20.189", "Si -1.362 6.907 21.577", "Ge -2.747 5.519 20.188", "Ge 1.355 9.681 21.578", "Si 5.518 5.521 22.965", "Si -1.360 9.683 24.355", "Ge -2.745 8.294 22.967", "Ge 1.354 1.358 24.355", "Si -0.027 2.749 25.745", "Si -1.360 1.361 27.128", "Ge 2.803 5.519 25.745", "Ge 1.359 4.132 27.139", "Si -0.033 5.528 28.514", "Ge -2.738 2.742 28.526", "Si -1.363 9.680 18.800", "Ge 1.353 1.357 18.799", "Si -0.031 2.745 20.189", "Si -1.362 1.358 21.577", "Ge 2.801 5.520 20.188", "Ge 1.354 4.133 21.579", "Si -0.031 5.521 22.968", "Si -1.361 4.134 24.357", "Ge -2.745 2.745 22.968", "Ge 1.354 6.908 24.358", "Si -0.028 8.300 25.746", "Si -1.362 6.911 27.127", "Ge -2.748 5.520 25.746", "Ge 1.356 9.683 27.143", "Si 5.515 5.530 28.524", "Ge -2.739 8.292 28.530", "Si -1.355 4.141 29.906", "Ge 1.352 6.905 29.909", "Si -0.011 8.312 31.299", "Si -1.359 6.914 32.642", "Ge -2.754 5.506 31.300", "Ge 1.376 9.668 32.734", "Si 5.490 5.561 34.032", "Si -1.330 9.715 35.440", "Ge -2.700 8.247 34.107", "Ge 1.330 1.329 35.473", "Ge 2.580 5.247 36.880", "Si -1.357 9.689 29.915", "Ge 1.353 1.362 29.919", "Si -0.018 2.772 31.304", "Si -1.369 1.370 32.639", "Ge 2.784 5.507 31.304", "Ge 1.362 4.129 32.751", "Si -0.065 5.576 34.073", "Si -1.323 4.154 35.479", "Ge -2.699 2.707 34.120", "Ge 1.343 6.899 35.514", "Si 0.125 8.521 36.906", "Ge -3.046 5.199 36.884", "Ir 1.575 3.781 38.669", "Ni -1.311 6.712 40.704", "Ni 1.526 6.010 40.644", "Ni -1.112 8.647 39.022", "Si -3.006 7.292 39.168", "Ge 3.258 4.451 40.552", "Si 0.523 8.152 40.597", "Ge -0.191 5.351 39.067", "Ni 1.547 3.838 42.350", "Ni -1.308 6.721 43.897", "Ni 1.561 6.011 43.955", "Ni -1.167 8.702 42.245", "Si -3.000 7.297 42.308", "Ge 3.299 4.429 43.941", "Si 0.512 8.109 43.931", "Ge -0.184 5.390 42.295", "Ni 1.511 9.332 38.650", "Ni 4.283 6.706 40.685", "Ni -4.031 5.994 40.672", "Ni -1.103 3.127 39.082", "Si 2.559 7.429 39.235", "Ge -2.349 4.423 40.545", "Si 0.563 2.609 40.642", "Ge -0.134 10.853 39.077", "Ni 1.548 9.370 42.304", "Ni 4.240 6.715 43.908", "Ni -3.991 6.012 43.956", "Ni -1.174 3.149 42.244", "Si 2.557 7.276 42.298", "Ge -2.262 4.427 43.930", "Si 0.499 2.557 43.942", "Ge 5.364 5.383 42.307", "Si 0.162 2.926 36.896", "Si -1.289 6.767 37.604", "Si 4.271 6.792 37.701", "Ni 1.519 3.835 45.559", "Ni -1.301 6.710 47.249", "Ni 1.555 6.012 47.199", "Ni -1.154 8.675 45.593", "Si -2.970 7.287 45.583", "Ge 3.275 4.439 47.221", "Si 0.527 8.114 47.223", "Ge -0.210 5.417 45.574", "Ni 1.542 3.830 48.860", "Ni -1.299 6.711 50.478", "Ni 1.560 6.006 50.496", "Ni -1.160 8.686 48.867", "Si -2.993 7.279 48.859", "Ge 3.281 4.439 50.532", "Si 0.529 8.105 50.524", "Ge -0.179 5.396 48.861", "Ni 1.543 3.827 52.151", "Ni -1.289 6.707 53.794", "Ni 1.575 6.005 53.794", "Ni -1.142 8.674 52.151", "Si -2.969 7.275 52.151", "Ge 3.293 4.431 53.794", "Si 0.537 8.106 53.794", "Ge -0.176 5.402 52.151", "Ni 1.521 9.385 45.568", "Ni 4.248 6.711 47.252", "Ni -3.991 6.012 47.205", "Ni -1.161 3.127 45.593", "Si 2.574 7.290 45.582", "Ge -2.274 4.439 47.226", "Si 0.527 2.566 47.218", "Ge 5.344 5.416 45.584", "Ni 1.540 9.378 48.867", "Ni 4.251 6.711 50.476", "Ni -3.991 6.007 50.495", "Ni -1.157 3.138 48.867", "Si 2.554 7.279 48.858", "Ge -2.266 4.440 50.532", "Si 0.530 2.558 50.521", "Ge 5.368 5.393 48.861", "Ni 1.543 9.376 52.151", "Ni 4.260 6.707 53.794", "Ni -3.974 6.005 53.794", "Ni -1.142 3.126 52.151", "Si 2.580 7.275 52.151", "Ge -2.255 4.431 53.794", "Si 0.537 2.557 53.794", "Ge 5.373 5.402 52.151"]}, "notes_on_the_results": {"warnings": ["In r²SCAN the Fermi level of the doped cell lies at or past a band edge of Si₀.₅Ge₀.₅. Carriers then limit the shift, which depends on the method's gap and the slab's thickness."]}, "run_times": ["r²SCAN relaxation in our DFT code, 12 runs (178 atoms): 410 to 769 s each on 16 vCPUs (AMD EPYC).", "search of the dopant's sites with the learned potential PET-MAD (178 atoms): 696 s on 16 vCPUs (AMD EPYC).", "r²SCAN single point in our DFT code, 18 runs (2 to 178 atoms): 5 to 666 s each on 16 vCPUs (AMD EPYC).", "r²SCAN single point in our DFT code, 5 runs (178 to 356 atoms): 447 to 703 s each on 32 vCPUs (AMD EPYC).", "HSE06 single point in our DFT code, 3 runs (178 atoms): 684 to 838 s each on 60 vCPUs (Intel Xeon).", "HSE06 single point in our DFT code, 3 runs (178 atoms): 235 to 307 s each on 32 vCPUs (AMD EPYC).", "r²SCAN relaxation in our DFT code, 5 runs (356 atoms): 300 to 677 s each on 32 vCPUs (AMD EPYC).", "r²SCAN band edges of a bulk crystal in our DFT code, 2 runs (4 atoms): 8 to 9 s each on 16 vCPUs (AMD EPYC).", "HSE06 band edges of a bulk crystal in our DFT code (4 atoms): 20 s on 16 vCPUs (AMD EPYC)."]}